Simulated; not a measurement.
{"material": "amorphous SiO₂/largely crystalline HfO₂ with an oxide layer of 75% La and 25% Ba", "family": "dipole layers between amorphous silica and largely crystalline hafnia", "design": {"dopant": "La", "codopant": "Ba", "share": 25}, "added_cations_1e14_per_cm2": {"Ba": 1.81, "La": 5.44}, "method": "Learned potentials made this structure. NEP89 quenched the two films, and PET-MAD relaxed them, and then, with every mass set to 25 u, melted the middle of the stack at 5000 K, held it at 3200 K for 4.5 ps, cooled it to 1400 K in 9 ps and then to 100 K, and relaxed it. r²SCAN at 500 eV (PAW, Γ point, dipole correction) then relaxed it for up to 12 steps, towards 0.12 eV/Å. Atoms tagged 0 stayed where the potentials put them, and those tagged 2 moved as one body. The undoped stacks' and crystalline oxides' values were calculated beforehand in the DFT code, with the same PAW files. A threshold shift is the vacuum step of a blank, which is the same stack with a layer of HfO₂, less this stack's.", "check_against_measurements": "This method missed its check: for six elements, differences between mean shifts were 0.32 V off, where 0.25 was allowed and predicting no change gives 0.44. That supports a large change's direction, and not its size. The other quantities are unchecked. No measured shift was compared for Ba.", "limits": "There is no silicon channel, gate metal or fixed charge, and the layer was put at the interface by hand. The potentials have no explicit long-range electrostatics. PET-MAD's energies favour large dipoles more than r²SCAN's do, so it probably exaggerates differences between layers. The slab's free faces can set its gap. The melt's height is fixed by an assumed volume for each oxide, which the added thickness mostly repeats.", "note": "This is one small glass. Its step scatters from glass to glass by 0.6 to 1.2 V, depending on the layer, so only the mean of many is a prediction. A state's shares are as the DFT code divides it among the atoms, and another division would give other shares.", "zero_of_the_shifts": "The blank only adds HfO₂ to HfO₂, which should shift nothing, yet its vacuum step lies 0.26 ± 0.05 V from that of the stack with no layer, for an unknown cause. So the zero of these shifts is unsure by about that much, and those from the blank were mostly more negative than the measured ones.", "threshold_shift_of_all_cells_V": {"mean": -0.888, "standard_error": 0.074, "cells": 128, "mean_from_the_stack_with_no_layer": -0.624}, "r2SCAN": {"vacuum_step_hafnia_less_silica_eV": -0.004, "slab_gap_eV": 3.743, "highest_filled_state_shares": {"O": 0.95, "Si": 0.0, "Hf": 0.05, "La": 0.0, "Ba": 0.0}, "lowest_empty_state_shares": {"O": 0.26, "Si": 0.03, "Hf": 0.03, "La": 0.67, "Ba": 0.01}, "threshold_shift_V": -1.891, "largest_force_left_eV_per_angstrom": 0.119, "dopants": {"Ba": {"effective_coordination_number": 5.98, "oxygen_bond_angstrom": 2.762, "share_of_its_oxygens_on_Si": 0.67, "share_of_its_oxygens_on_Hf": 0.33}, "La": {"effective_coordination_number": 5.07, "oxygen_bond_angstrom": 2.395, "share_of_its_oxygens_on_Si": 0.52, "share_of_its_oxygens_on_Hf": 0.56}}, "Si_O_Si_bridges": 41, "oxygens_on_one_Si": 14, "O_O_bonds": 0}, "structure_from_the_learned_potentials": {"cell_angstrom": [10.5, 10.5, 30.0], "elements": "O O O O Si Si O Si Si Si Si O O Si O O O O Si O O O Si O O O Si Si O Si Si Si Si O O O O Si O O O Si O Si O O O O Si O O O O O O Si Si O Si O O O O O Si O O O O Si O O Hf O O O O O O O O O O O O O O Hf O Hf O Hf O O Hf O O O O O Hf Hf O Hf O O O O O Hf O Hf Hf Hf O Hf O Hf O Hf O O O O O O Hf Hf Hf O Hf O O O Hf Hf Hf O O O O Hf Hf O O La La O O La Ba Ba O La O O O La O La O O O", "tags": "1110011010111111010010010010010001010111011110111000001101001110101001011121111211222112221122121211212122222221122212121212111222121121211211121111111111111111111", "positions_angstrom": [[1.906, 3.078, 10.588], [3.903, 4.791, 12.772], [4.525, 1.546, 13.105], [1.158, 9.436, 7.575], [10.282, 9.322, 8.381], [3.673, 8.325, 14.701], [2.32, 7.12, 12.605], [3.871, 9.848, 6.889], [1.361, 1.757, 11.39], [7.702, 5.45, 6.841], [3.581, 0.274, 9.809], [4.368, 8.786, 16.048], [4.398, 6.953, 11.223], [0.828, 6.566, 12.43], [7.124, 4.191, 14.815], [10.222, 1.846, 11.253], [6.388, 6.367, 6.642], [0.582, 9.797, 12.503], [8.786, 3.986, 9.234], [4.925, 8.612, 6.719], [10.28, 4.473, 9.492], [4.45, 1.598, 9.211], [5.206, 7.167, 7.402], [8.497, 9.484, 11.877], [5.641, 7.363, 8.967], [8.546, 9.056, 5.801], [6.592, 2.915, 15.637], [4.771, 2.083, 7.698], [7.656, 3.997, 6.106], [1.248, 4.467, 10.14], [1.164, 9.407, 5.963], [3.706, 4.853, 8.298], [9.131, 0.048, 6.204], [4.852, 4.948, 9.489], [3.899, 6.18, 7.362], [8.124, 3.342, 10.559], [9.299, 10.493, 7.834], [8.937, 2.648, 11.859], [6.241, 10.01, 13.034], [2.11, 7.882, 15.134], [9.624, 7.906, 7.921], [10.047, 9.102, 11.534], [6.772, 1.346, 15.183], [7.803, 10.496, 12.972], [4.467, 10.277, 11.085], [0.422, 7.996, 5.555], [2.129, 0.647, 10.433], [6.696, 5.818, 11.221], [5.53, 6.323, 10.239], [3.931, 3.467, 7.466], [6.352, 2.299, 7.565], [4.395, 0.877, 6.654], [0.125, 0.099, 5.498], [2.744, 9.601, 5.705], [5.015, 3.064, 15.967], [1.191, 6.507, 15.355], [9.46, 7.758, 6.285], [1.049, 5.275, 11.514], [7.792, 2.586, 6.912], [8.871, 6.288, 6.065], [9.153, 3.858, 12.869], [7.824, 1.536, 12.339], [4.446, 7.058, 13.986], [8.246, 1.367, 5.922], [4.704, 0.001, 12.719], [8.867, 2.793, 8.123], [0.25, 6.299, 13.954], [2.251, 5.004, 8.996], [7.91, 5.144, 8.446], [3.792, 6.38, 12.613], [3.472, 9.816, 8.477], [10.385, 9.363, 9.972], [1.998, 2.497, 19.252], [5.771, 2.459, 20.641], [1.489, 9.484, 24.499], [8.582, 7.887, 18.616], [6.013, 4.103, 18.722], [0.31, 9.319, 20.124], [5.549, 6.105, 20.421], [6.732, 5.986, 24.502], [5.744, 9.571, 20.647], [0.745, 1.002, 18.738], [1.804, 7.734, 22.683], [9.547, 9.489, 24.45], [9.543, 5.993, 24.457], [1.713, 1.858, 12.951], [0.492, 2.577, 20.648], [5.584, 0.736, 24.071], [4.334, 4.243, 22.49], [8.176, 5.99, 22.98], [8.378, 9.506, 20.776], [4.593, 7.832, 20.286], [4.334, 0.736, 22.484], [7.06, 4.238, 22.687], [7.208, 2.585, 19.119], [7.058, 0.738, 22.686], [3.126, 7.404, 18.646], [4.29, 5.996, 24.448], [8.544, 5.946, 20.906], [0.39, 6.217, 20.01], [5.588, 4.238, 24.074], [7.114, 9.551, 19.068], [7.058, 7.738, 22.689], [4.598, 0.757, 20.375], [1.807, 0.736, 22.682], [9.586, 0.738, 22.496], [9.546, 2.488, 24.451], [6.733, 9.488, 24.502], [1.804, 4.24, 22.677], [2.922, 9.486, 22.966], [4.291, 9.489, 24.439], [9.869, 0.772, 20.27], [8.932, 8.103, 16.661], [0.341, 0.736, 24.077], [9.585, 4.24, 22.497], [5.584, 7.737, 24.075], [10.071, 1.972, 15.828], [0.342, 4.237, 24.078], [7.458, 9.562, 16.898], [0.339, 7.735, 24.081], [3.185, 9.516, 20.669], [1.488, 5.983, 24.501], [3.353, 4.17, 18.858], [1.489, 2.49, 24.494], [0.841, 4.126, 18.565], [3.657, 9.57, 13.612], [8.521, 0.738, 16.269], [2.924, 5.988, 22.969], [8.174, 9.488, 22.978], [4.291, 2.488, 24.438], [9.812, 4.314, 20.364], [6.732, 2.487, 24.498], [6.006, 0.797, 18.687], [7.97, 6.878, 15.441], [8.176, 2.487, 22.977], [2.143, 5.767, 19.146], [2.923, 2.489, 22.964], [7.629, 2.682, 16.944], [8.468, 2.484, 20.788], [9.586, 7.735, 22.496], [3.048, 5.887, 20.859], [4.784, 4.285, 20.36], [9.531, 7.697, 20.42], [4.333, 7.736, 22.486], [10.12, 9.691, 16.423], [1.9, 9.529, 18.554], [9.814, 4.026, 16.731], [8.711, 10.42, 14.31], [8.742, 4.044, 18.745], [4.764, 0.558, 16.542], [5.644, 6.132, 17.115], [5.524, 3.131, 11.366], [8.572, 0.785, 18.671], [0.915, 0.181, 14.578], [3.384, 0.956, 18.676], [0.133, 6.769, 16.569], [5.737, 8.174, 18.612], [3.1, 3.162, 14.475], [3.201, 2.425, 20.856], [7.996, 5.806, 13.367], [10.142, 7.451, 11.767], [1.934, 5.108, 15.608], [2.717, 1.204, 15.698]]}, "structure_after_r2SCAN": {"cell_angstrom": [10.5, 10.5, 30.0], "elements": "O O O O Si Si O Si Si Si Si O O Si O O O O Si O O O Si O O O Si Si O Si Si Si Si O O O O Si O O O Si O Si O O O O Si O O O O O O Si Si O Si O O O O O Si O O O O Si O O Hf O O O O O O O O O O O O O O Hf O Hf O Hf O O Hf O O O O O Hf Hf O Hf O O O O O Hf O Hf Hf Hf O Hf O Hf O Hf O O O O O O Hf Hf Hf O Hf O O O Hf Hf Hf O O O O Hf Hf O O La La O O La Ba Ba O La O O O La O La O O O", "tags": "1110011010111111010010010010010001010111011110111000001101001110101001011121111211222112221122121211212122222221122212121212111222121121211211121111111111111111111", "positions_angstrom": [[1.859, 3.004, 10.434], [3.837, 4.788, 12.64], [4.522, 1.507, 13.012], [1.158, 9.436, 7.575], [10.282, 9.322, 8.381], [3.624, 8.346, 14.569], [2.315, 7.134, 12.432], [3.871, 9.848, 6.889], [1.343, 1.709, 11.281], [7.702, 5.45, 6.841], [3.604, 0.266, 9.789], [4.3, 8.804, 15.914], [4.48, 6.978, 11.217], [0.846, 6.525, 12.336], [6.878, 4.011, 14.121], [10.21, 1.714, 11.115], [6.388, 6.367, 6.642], [0.573, 9.646, 12.463], [8.786, 3.986, 9.234], [4.925, 8.612, 6.719], [10.271, 4.505, 9.457], [4.45, 1.598, 9.211], [5.206, 7.167, 7.402], [8.468, 9.385, 11.759], [5.641, 7.363, 8.967], [8.546, 9.056, 5.801], [6.512, 2.881, 15.207], [4.771, 2.083, 7.698], [7.656, 3.997, 6.106], [1.238, 4.432, 10.099], [1.164, 9.407, 5.963], [3.706, 4.853, 8.298], [9.131, 0.048, 6.204], [4.854, 4.945, 9.483], [3.899, 6.18, 7.362], [8.16, 3.349, 10.576], [9.299, 10.493, 7.834], [8.991, 2.548, 11.808], [6.235, 9.932, 12.935], [2.044, 7.989, 14.965], [9.624, 7.906, 7.921], [10.026, 9.006, 11.482], [6.753, 1.29, 14.907], [7.794, 10.407, 12.862], [4.519, 10.223, 11.001], [0.422, 7.996, 5.555], [2.147, 0.578, 10.41], [6.763, 5.798, 11.114], [5.552, 6.312, 10.208], [3.931, 3.467, 7.466], [6.352, 2.299, 7.565], [4.395, 0.877, 6.654], [0.125, 0.099, 5.498], [2.744, 9.601, 5.705], [4.965, 3.047, 15.642], [1.222, 6.582, 15.257], [9.46, 7.758, 6.285], [1.063, 5.171, 11.513], [7.792, 2.586, 6.912], [8.871, 6.288, 6.065], [9.343, 3.701, 12.838], [7.854, 1.449, 12.246], [4.371, 7.031, 13.93], [8.246, 1.367, 5.922], [4.72, -0.028, 12.618], [8.867, 2.793, 8.123], [0.304, 6.268, 13.871], [2.251, 5.004, 8.996], [7.91, 5.144, 8.446], [3.772, 6.376, 12.533], [3.472, 9.816, 8.477], [10.416, 9.338, 9.953], [1.917, 2.52, 18.854], [5.694, 2.5, 20.252], [1.409, 9.515, 24.087], [8.498, 7.892, 18.266], [5.918, 4.143, 18.343], [0.234, 9.353, 19.732], [5.431, 6.131, 20.024], [6.651, 6.017, 24.09], [5.671, 9.606, 20.272], [0.666, 1.032, 18.364], [1.723, 7.765, 22.27], [9.466, 9.52, 24.037], [9.463, 6.024, 24.044], [1.669, 1.87, 12.832], [0.428, 2.606, 20.265], [5.504, 0.767, 23.658], [4.253, 4.274, 22.077], [8.095, 6.02, 22.568], [8.314, 9.548, 20.377], [4.494, 7.866, 19.894], [4.253, 0.767, 22.072], [6.979, 4.269, 22.274], [7.112, 2.647, 18.747], [6.978, 0.768, 22.274], [3.062, 7.438, 18.256], [4.209, 6.027, 24.035], [8.482, 5.976, 20.501], [0.323, 6.243, 19.594], [5.507, 4.269, 23.662], [7.038, 9.555, 18.716], [6.977, 7.769, 22.276], [4.529, 0.789, 19.99], [1.726, 0.767, 22.27], [9.506, 0.768, 22.084], [9.465, 2.518, 24.039], [6.652, 9.519, 24.09], [1.724, 4.271, 22.264], [2.841, 9.516, 22.554], [4.21, 9.52, 24.027], [9.809, 0.807, 19.888], [8.875, 8.125, 16.359], [0.261, 0.767, 23.665], [9.505, 4.271, 22.085], [5.503, 7.768, 23.662], [10.012, 1.996, 15.562], [0.261, 4.268, 23.666], [7.408, 9.537, 16.548], [0.259, 7.766, 23.668], [3.114, 9.544, 20.281], [1.408, 6.013, 24.088], [3.259, 4.19, 18.416], [1.408, 2.52, 24.081], [0.732, 4.137, 18.17], [3.646, 9.558, 13.472], [8.49, 0.786, 16.076], [2.844, 6.018, 22.557], [8.093, 9.519, 22.566], [4.211, 2.519, 24.026], [9.752, 4.357, 19.973], [6.652, 2.518, 24.086], [5.964, 0.83, 18.31], [8.09, 6.621, 15.254], [8.095, 2.518, 22.564], [2.053, 5.794, 18.678], [2.842, 2.52, 22.552], [7.562, 2.842, 16.508], [8.395, 2.509, 20.382], [9.506, 7.765, 22.084], [2.926, 5.874, 20.422], [4.66, 4.312, 19.957], [9.492, 7.717, 20.037], [4.253, 7.767, 22.074], [10.126, 9.693, 16.285], [1.819, 9.549, 18.138], [9.686, 4.131, 16.382], [8.714, 10.272, 14.18], [8.642, 4.101, 18.374], [4.724, 0.568, 16.246], [5.533, 6.159, 16.807], [5.58, 3.15, 11.427], [8.502, 0.852, 18.255], [0.867, 0.194, 14.456], [3.321, 0.972, 18.305], [0.172, 6.841, 16.461], [5.684, 8.191, 18.259], [2.99, 3.209, 14.346], [3.13, 2.474, 20.446], [8.095, 5.696, 13.115], [10.121, 7.341, 11.65], [2.075, 5.262, 15.543], [2.638, 1.253, 15.521]]}, "run_times": ["melt and quench of 2 cells with the learned potential PET-MAD, 64 runs (163 atoms): 2,052 to 6,384 s each on 4 vCPUs (AMD EPYC, Intel Xeon).", "r²SCAN relaxation, 128 runs (163 atoms): 150 to 1,364 s each on 16 vCPUs (AMD EPYC, Intel Xeon).", "HSE06 single point, 4 runs (163 atoms): 572 to 714 s each on 16 vCPUs (AMD EPYC)."]}